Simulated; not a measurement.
{"series": "Guests in place of Si at 0.0 and 5.1 Å in PtSi(011)", "what_changes": "the guest", "about": "These values are gathered from the members' own records, and the series may have further members that aren't given here. A pair of members is compared in the methods that have both. The methods disagree on it if two put it in opposite orders, each by more than any stated margin, and it's otherwise too close to tell if one is within that margin. Signs are counted likewise. A percentage is null where the mean size is within the margin. Agreement between methods doesn't show that they're right.", "quantities": [{"quantity": "the formation energy at the inner site, in eV", "methods_and_checks": ["Plane-wave PAW DFT in VASP 6.6.1, with its usual datasets at 450 eV. rev-vdW-DF2 made the structures, from the proposals of the learned potential PET-MAD. RPBE, BEEF-vdW and r²SCAN+rVV10 are single points on those, with all lengths scaled to each one's own lattice. The face is an ideal one, in a small cell with no other defect, and energies are electronic unless they say otherwise. The outer site is that element's outermost, and the inner one the deepest that was calculated on the same sublattice, each with its depth under the face's outermost atoms. B, C, N, O, P, S, the halogens, Ga, As, In and Sb are counted from their hydrides less H2, H from H2, Mn from its free atom, and the rest from their solids. Our check against measurements, mostly quoted ones, had only lone atoms in pure metals, with no halogen and only two on a lattice site. It added the interstitials' zero-point energies. For the deepest H's energy against the enthalpy of solution in the bulk, in 14 cases (H), rev-vdW-DF2 was off by a mean 0.11 eV (24% of their mean size), and by 21% in the changes between them, which met our mark. The first figure is 42% in RPBE, 52% in BEEF-vdW and 23% in r²SCAN+rVV10. For the face's state against the deepest, beside the enthalpy of segregation, in 15 cases (C, S, Si and H), rev-vdW-DF2 was off by a mean 0.29 eV (23% of their mean size), and by 56% in the changes between them, which missed our mark. The first figure is 25% in RPBE, 25% in BEEF-vdW and 30% in r²SCAN+rVV10. Those on a lattice site were off by 0.70 eV (50%) and 0.75 eV (79%), against measurements that we had marked beforehand as weak."], "members": [{"member": "B", "r²SCAN+rVV10": 0.4}, {"member": "C", "note": "At 5.1 Å the guest lies 2.1 Å off the site, beside or over the vacancy, rather than in it. The state at 0.0 Å isn't the lowest that was found. A structure with the guest over 2.4 Å from the site lies 0.48 eV lower, in rev-vdW-DF2 on the structures' mesh, and such structures weren't sought for themselves.", "rev-vdW-DF2": 4.95, "RPBE": 5.02, "BEEF-vdW": 4.69, "r²SCAN+rVV10": 5.17}, {"member": "N", "note": "At 0.0 Å the guest lies 2.2 Å off the site, beside or over the vacancy, rather than in it. At 5.1 Å the guest lies 2.2 Å off the site, beside or over the vacancy, rather than in it. The state at 1.9 Å isn't the lowest that was found. A structure with one of the film's atoms moved by over 1.5 Å lies 0.90 eV lower, in rev-vdW-DF2 on the structures' mesh, and such structures weren't sought for themselves. The state at 3.1 Å has one of the film's atoms 1.3 Å off its site, so its energy includes that rearrangement. The state at 3.1 Å isn't the lowest that was found. A structure with the guest over 2.4 Å from the site lies 0.32 eV lower, in rev-vdW-DF2 on the structures' mesh, and such structures weren't sought for themselves. The state at 5.1 Å has a whole plane of the film shifted sideways by 0.3 Å, so its energy may depend on the slab's size.", "rev-vdW-DF2": 3.4, "RPBE": 3.57, "BEEF-vdW": 3.14, "r²SCAN+rVV10": 3.47}, {"member": "O", "note": "At 0.0 Å the guest lies 1.5 Å off the site, beside or over the vacancy, rather than in it. At 5.1 Å the guest lies 1.3 Å off the site, beside or over the vacancy, rather than in it. The state at 0.0 Å has one of the film's atoms 1.4 Å off its site, so its energy includes that rearrangement. The state at 0.0 Å isn't the lowest that was found. A structure with the guest over 2.4 Å from the site lies 0.99 eV lower, in rev-vdW-DF2 on the structures' mesh, and such structures weren't sought for themselves. The state at 3.1 Å has a whole plane of the film shifted sideways by 0.3 Å, so its energy may depend on the slab's size.", "rev-vdW-DF2": 2.92, "RPBE": 3.12, "BEEF-vdW": 2.72, "r²SCAN+rVV10": 2.94}, {"member": "F", "note": "At 0.0 Å the guest lies 1.8 Å off the site, beside or over the vacancy, rather than in it. The state at 0.0 Å isn't the lowest that was found. A structure with the guest over 2.4 Å from the site lies 2.16 eV lower, in rev-vdW-DF2 on the structures' mesh, and such structures weren't sought for themselves. The state at 1.9 Å isn't the lowest that was found. A structure with one of the film's atoms moved by over 1.5 Å lies 3.61 eV lower, in rev-vdW-DF2 on the structures' mesh, and such structures weren't sought for themselves.", "rev-vdW-DF2": 2.41, "RPBE": 2.58, "BEEF-vdW": 2.12, "r²SCAN+rVV10": 2.25}, {"member": "Mg"}, {"member": "Al", "RPBE": -0.8}, {"member": "P"}, {"member": "S", "note": "The state at 0.0 Å isn't the lowest that was found. A structure with the guest over 2.4 Å from the site lies 0.29 eV lower, in rev-vdW-DF2 on the structures' mesh, and such structures weren't sought for themselves. The state at 1.9 Å isn't the lowest that was found. A structure with one of the film's atoms moved by over 1.5 Å lies 1.24 eV lower, in rev-vdW-DF2 on the structures' mesh, and such structures weren't sought for themselves.", "rev-vdW-DF2": 1.76, "RPBE": 2.3, "BEEF-vdW": 1.85, "r²SCAN+rVV10": 2.04}, {"member": "Cl", "note": "At 0.0 Å the guest lies 2.0 Å off the site, beside or over the vacancy, rather than in it. The state at 0.0 Å isn't the lowest that was found. A structure with the guest over 2.4 Å from the site lies 0.88 eV lower, in rev-vdW-DF2 on the structures' mesh, and such structures weren't sought for themselves. The state at 1.9 Å isn't the lowest that was found. A structure with one of the film's atoms moved by over 1.5 Å lies 3.68 eV lower, in rev-vdW-DF2 on the structures' mesh, and such structures weren't sought for themselves.", "rev-vdW-DF2": 3.01, "RPBE": 3.48, "BEEF-vdW": 2.99, "r²SCAN+rVV10": 3.2}, {"member": "Ti", "note": "The state at 0.0 Å is 0.02 eV lower with spin in rev-vdW-DF2, with a moment of 0.8 μB. Every method's energy includes that gain, and the structure wasn't relaxed with it."}, {"member": "Ni", "note": "At 0.0 Å the guest lies 1.9 Å off the site, beside or over the vacancy, rather than in it. The state at 1.9 Å isn't the lowest that was found. A structure with one of the film's atoms moved by over 1.5 Å lies 0.22 eV lower, in rev-vdW-DF2 on the structures' mesh, and such structures weren't sought for themselves."}, {"member": "Cu"}, {"member": "Zn", "rev-vdW-DF2": -0.08, "RPBE": -0.07}, {"member": "Ga", "rev-vdW-DF2": -1.71, "RPBE": -1.35, "BEEF-vdW": -1.6, "r²SCAN+rVV10": -1.88}, {"member": "Ge"}, {"member": "As", "note": "The state at 1.9 Å isn't the lowest that was found. A structure with the guest over 2.4 Å from the site lies 0.17 eV lower, in rev-vdW-DF2 on the structures' mesh, and such structures weren't sought for themselves."}, {"member": "Br", "note": "At 0.0 Å the guest lies 2.1 Å off the site, beside or over the vacancy, rather than in it. The state at 0.0 Å isn't the lowest that was found. A structure with the guest over 2.4 Å from the site lies 0.57 eV lower, in rev-vdW-DF2 on the structures' mesh, and such structures weren't sought for themselves.", "rev-vdW-DF2": 3.14, "RPBE": 3.65, "BEEF-vdW": 3.19, "r²SCAN+rVV10": 3.46}, {"member": "Zr"}, {"member": "Nb", "note": "The state at 0.0 Å is 0.06 eV lower with spin in rev-vdW-DF2, with a moment of 1.0 μB. Every method's energy includes that gain, and the structure wasn't relaxed with it.", "rev-vdW-DF2": 1.88, "RPBE": 1.79, "BEEF-vdW": 1.87, "r²SCAN+rVV10": 1.93}, {"member": "Mo", "note": "At 0.0 Å the guest lies 1.6 Å off the site, beside or over the vacancy, rather than in it. The state at 3.1 Å has one of the film's atoms 1.4 Å off its site, so its energy includes that rearrangement.", "rev-vdW-DF2": 3.15, "RPBE": 3.04, "BEEF-vdW": 3.06, "r²SCAN+rVV10": 3.33}, {"member": "Ru", "note": "At 0.0 Å the guest lies 1.8 Å off the site, beside or over the vacancy, rather than in it. At 5.1 Å the guest lies 1.9 Å off the site, beside or over the vacancy, rather than in it. The state at 1.9 Å has a whole plane of the film shifted sideways by 0.3 Å, so its energy may depend on the slab's size. The state at 1.9 Å isn't the lowest that was found. A structure with one of the film's atoms moved by over 1.5 Å lies 0.40 eV lower, in rev-vdW-DF2 on the structures' mesh, and such structures weren't sought for themselves.", "rev-vdW-DF2": 2.73, "RPBE": 2.33, "BEEF-vdW": 2.32, "r²SCAN+rVV10": 2.64}, {"member": "Rh", "note": "At 0.0 Å the guest lies 1.9 Å off the site, beside or over the vacancy, rather than in it.", "rev-vdW-DF2": 1.63, "RPBE": 1.51, "BEEF-vdW": 1.42, "r²SCAN+rVV10": 1.67}, {"member": "Pd", "RPBE": 0.9}, {"member": "Ag", "note": "The state at 0.0 Å may be a magnet, as its test with spin gave no usable energy.", "rev-vdW-DF2": 1.18, "RPBE": 1.21, "BEEF-vdW": 1.17, "r²SCAN+rVV10": 1.2}, {"member": "In", "rev-vdW-DF2": -1.45, "BEEF-vdW": -1.34, "r²SCAN+rVV10": -1.51}, {"member": "Sn", "note": "The state at 1.9 Å isn't the lowest that was found. A structure with the guest over 2.4 Å from the site lies 0.24 eV lower, in rev-vdW-DF2 on the structures' mesh, and such structures weren't sought for themselves."}, {"member": "Sb", "note": "The state at 1.9 Å may be a magnet, as its test with spin gave no usable energy. The state at 1.9 Å isn't the lowest that was found. A structure with the guest over 2.4 Å from the site lies 0.69 eV lower, in rev-vdW-DF2 on the structures' mesh, and such structures weren't sought for themselves.", "rev-vdW-DF2": 0.08}, {"member": "I", "note": "At 0.0 Å the guest lies 2.2 Å off the site, beside or over the vacancy, rather than in it. The state at 0.0 Å isn't the lowest that was found. A structure with the guest over 2.4 Å from the site lies 0.19 eV lower, in rev-vdW-DF2 on the structures' mesh, and such structures weren't sought for themselves.", "rev-vdW-DF2": 3.51, "RPBE": 4.06, "BEEF-vdW": 3.63, "r²SCAN+rVV10": 3.99}, {"member": "Hf"}, {"member": "Ta", "note": "At 0.0 Å the guest lies 1.0 Å off the site, beside or over the vacancy, rather than in it. The state at 0.0 Å has one of the film's atoms 1.5 Å off its site, so its energy includes that rearrangement.", "rev-vdW-DF2": 1.87, "RPBE": 1.79, "BEEF-vdW": 1.88, "r²SCAN+rVV10": 1.95}, {"member": "W", "note": "At 0.0 Å the guest lies 1.6 Å off the site, beside or over the vacancy, rather than in it. The state at 3.1 Å has one of the film's atoms 1.4 Å off its site, so its energy includes that rearrangement.", "rev-vdW-DF2": 3.57, "RPBE": 3.47, "BEEF-vdW": 3.53, "r²SCAN+rVV10": 3.82}, {"member": "Pt", "rev-vdW-DF2": 1.16, "RPBE": 1.08, "BEEF-vdW": 1.0, "r²SCAN+rVV10": 1.18}]}, {"quantity": "the energy at the outer site over that at the inner, in eV", "methods_and_checks": ["Plane-wave PAW DFT in VASP 6.6.1, with its usual datasets at 450 eV. rev-vdW-DF2 made the structures, from the proposals of the learned potential PET-MAD. RPBE, BEEF-vdW and r²SCAN+rVV10 are single points on those, with all lengths scaled to each one's own lattice. The face is an ideal one, in a small cell with no other defect, and energies are electronic unless they say otherwise. The outer site is that element's outermost, and the inner one the deepest that was calculated on the same sublattice, each with its depth under the face's outermost atoms. B, C, N, O, P, S, the halogens, Ga, As, In and Sb are counted from their hydrides less H2, H from H2, Mn from its free atom, and the rest from their solids. Our check against measurements, mostly quoted ones, had only lone atoms in pure metals, with no halogen and only two on a lattice site. It added the interstitials' zero-point energies. For the deepest H's energy against the enthalpy of solution in the bulk, in 14 cases (H), rev-vdW-DF2 was off by a mean 0.11 eV (24% of their mean size), and by 21% in the changes between them, which met our mark. The first figure is 42% in RPBE, 52% in BEEF-vdW and 23% in r²SCAN+rVV10. For the face's state against the deepest, beside the enthalpy of segregation, in 15 cases (C, S, Si and H), rev-vdW-DF2 was off by a mean 0.29 eV (23% of their mean size), and by 56% in the changes between them, which missed our mark. The first figure is 25% in RPBE, 25% in BEEF-vdW and 30% in r²SCAN+rVV10. Those on a lattice site were off by 0.70 eV (50%) and 0.75 eV (79%), against measurements that we had marked beforehand as weak."], "members": [{"member": "B", "BEEF-vdW": -0.24}, {"member": "C", "note": "At 5.1 Å the guest lies 2.1 Å off the site, beside or over the vacancy, rather than in it. The state at 0.0 Å isn't the lowest that was found. A structure with the guest over 2.4 Å from the site lies 0.48 eV lower, in rev-vdW-DF2 on the structures' mesh, and such structures weren't sought for themselves.", "rev-vdW-DF2": -0.24, "BEEF-vdW": -0.02}, {"member": "N", "note": "At 0.0 Å the guest lies 2.2 Å off the site, beside or over the vacancy, rather than in it. At 5.1 Å the guest lies 2.2 Å off the site, beside or over the vacancy, rather than in it. The state at 1.9 Å isn't the lowest that was found. A structure with one of the film's atoms moved by over 1.5 Å lies 0.90 eV lower, in rev-vdW-DF2 on the structures' mesh, and such structures weren't sought for themselves. The state at 3.1 Å has one of the film's atoms 1.3 Å off its site, so its energy includes that rearrangement. The state at 3.1 Å isn't the lowest that was found. A structure with the guest over 2.4 Å from the site lies 0.32 eV lower, in rev-vdW-DF2 on the structures' mesh, and such structures weren't sought for themselves. The state at 5.1 Å has a whole plane of the film shifted sideways by 0.3 Å, so its energy may depend on the slab's size.", "RPBE": -0.6, "BEEF-vdW": -0.43}, {"member": "O", "note": "At 0.0 Å the guest lies 1.5 Å off the site, beside or over the vacancy, rather than in it. At 5.1 Å the guest lies 1.3 Å off the site, beside or over the vacancy, rather than in it. The state at 0.0 Å has one of the film's atoms 1.4 Å off its site, so its energy includes that rearrangement. The state at 0.0 Å isn't the lowest that was found. A structure with the guest over 2.4 Å from the site lies 0.99 eV lower, in rev-vdW-DF2 on the structures' mesh, and such structures weren't sought for themselves. The state at 3.1 Å has a whole plane of the film shifted sideways by 0.3 Å, so its energy may depend on the slab's size.", "rev-vdW-DF2": -1.5, "RPBE": -1.72, "BEEF-vdW": -1.65, "r²SCAN+rVV10": -1.65}, {"member": "F", "note": "At 0.0 Å the guest lies 1.8 Å off the site, beside or over the vacancy, rather than in it. The state at 0.0 Å isn't the lowest that was found. A structure with the guest over 2.4 Å from the site lies 2.16 eV lower, in rev-vdW-DF2 on the structures' mesh, and such structures weren't sought for themselves. The state at 1.9 Å isn't the lowest that was found. A structure with one of the film's atoms moved by over 1.5 Å lies 3.61 eV lower, in rev-vdW-DF2 on the structures' mesh, and such structures weren't sought for themselves.", "rev-vdW-DF2": -1.46, "RPBE": -1.56, "BEEF-vdW": -1.41, "r²SCAN+rVV10": -1.47}, {"member": "Mg", "rev-vdW-DF2": -0.35, "RPBE": -0.25, "r²SCAN+rVV10": -0.38}, {"member": "Al", "rev-vdW-DF2": 0.34, "RPBE": 0.4, "BEEF-vdW": 0.37, "r²SCAN+rVV10": 0.37}, {"member": "P", "RPBE": -1.03, "r²SCAN+rVV10": -1.1}, {"member": "S", "note": "The state at 0.0 Å isn't the lowest that was found. A structure with the guest over 2.4 Å from the site lies 0.29 eV lower, in rev-vdW-DF2 on the structures' mesh, and such structures weren't sought for themselves. The state at 1.9 Å isn't the lowest that was found. A structure with one of the film's atoms moved by over 1.5 Å lies 1.24 eV lower, in rev-vdW-DF2 on the structures' mesh, and such structures weren't sought for themselves.", "rev-vdW-DF2": -1.67, "RPBE": -1.72, "BEEF-vdW": -1.67, "r²SCAN+rVV10": -1.84}, {"member": "Cl", "note": "At 0.0 Å the guest lies 2.0 Å off the site, beside or over the vacancy, rather than in it. The state at 0.0 Å isn't the lowest that was found. A structure with the guest over 2.4 Å from the site lies 0.88 eV lower, in rev-vdW-DF2 on the structures' mesh, and such structures weren't sought for themselves. The state at 1.9 Å isn't the lowest that was found. A structure with one of the film's atoms moved by over 1.5 Å lies 3.68 eV lower, in rev-vdW-DF2 on the structures' mesh, and such structures weren't sought for themselves.", "rev-vdW-DF2": -3.07, "RPBE": -3.24, "BEEF-vdW": -3.11, "r²SCAN+rVV10": -3.38}, {"member": "Ti", "note": "The state at 0.0 Å is 0.02 eV lower with spin in rev-vdW-DF2, with a moment of 0.8 μB. Every method's energy includes that gain, and the structure wasn't relaxed with it.", "rev-vdW-DF2": 0.24, "RPBE": 0.25, "BEEF-vdW": 0.19}, {"member": "Ni", "note": "At 0.0 Å the guest lies 1.9 Å off the site, beside or over the vacancy, rather than in it. The state at 1.9 Å isn't the lowest that was found. A structure with one of the film's atoms moved by over 1.5 Å lies 0.22 eV lower, in rev-vdW-DF2 on the structures' mesh, and such structures weren't sought for themselves.", "RPBE": -0.5, "BEEF-vdW": -0.43, "r²SCAN+rVV10": -0.5}, {"member": "Cu", "rev-vdW-DF2": 0.08, "RPBE": -0.06, "BEEF-vdW": -0.04, "r²SCAN+rVV10": 0.11}, {"member": "Zn", "rev-vdW-DF2": -0.05, "RPBE": -0.12, "r²SCAN+rVV10": 0.02}, {"member": "Ga", "rev-vdW-DF2": -0.11, "r²SCAN+rVV10": 0.0}, {"member": "Ge", "rev-vdW-DF2": -0.73, "RPBE": -0.75, "r²SCAN+rVV10": -0.69}, {"member": "As", "note": "The state at 1.9 Å isn't the lowest that was found. A structure with the guest over 2.4 Å from the site lies 0.17 eV lower, in rev-vdW-DF2 on the structures' mesh, and such structures weren't sought for themselves.", "rev-vdW-DF2": -1.4, "RPBE": -1.44, "BEEF-vdW": -1.43, "r²SCAN+rVV10": -1.58}, {"member": "Br", "note": "At 0.0 Å the guest lies 2.1 Å off the site, beside or over the vacancy, rather than in it. The state at 0.0 Å isn't the lowest that was found. A structure with the guest over 2.4 Å from the site lies 0.57 eV lower, in rev-vdW-DF2 on the structures' mesh, and such structures weren't sought for themselves.", "rev-vdW-DF2": -3.59, "RPBE": -3.75, "BEEF-vdW": -3.7, "r²SCAN+rVV10": -4.02}, {"member": "Zr", "RPBE": -0.09}, {"member": "Nb", "note": "The state at 0.0 Å is 0.06 eV lower with spin in rev-vdW-DF2, with a moment of 1.0 μB. Every method's energy includes that gain, and the structure wasn't relaxed with it."}, {"member": "Mo", "note": "At 0.0 Å the guest lies 1.6 Å off the site, beside or over the vacancy, rather than in it. The state at 3.1 Å has one of the film's atoms 1.4 Å off its site, so its energy includes that rearrangement.", "rev-vdW-DF2": -0.23, "RPBE": -0.37, "r²SCAN+rVV10": -0.25}, {"member": "Ru", "note": "At 0.0 Å the guest lies 1.8 Å off the site, beside or over the vacancy, rather than in it. At 5.1 Å the guest lies 1.9 Å off the site, beside or over the vacancy, rather than in it. The state at 1.9 Å has a whole plane of the film shifted sideways by 0.3 Å, so its energy may depend on the slab's size. The state at 1.9 Å isn't the lowest that was found. A structure with one of the film's atoms moved by over 1.5 Å lies 0.40 eV lower, in rev-vdW-DF2 on the structures' mesh, and such structures weren't sought for themselves.", "rev-vdW-DF2": -0.37, "RPBE": -0.34}, {"member": "Rh", "note": "At 0.0 Å the guest lies 1.9 Å off the site, beside or over the vacancy, rather than in it.", "BEEF-vdW": -0.35, "r²SCAN+rVV10": -0.36}, {"member": "Pd", "rev-vdW-DF2": -0.09, "RPBE": -0.36, "BEEF-vdW": -0.34}, {"member": "Ag", "note": "The state at 0.0 Å may be a magnet, as its test with spin gave no usable energy.", "RPBE": -0.8, "r²SCAN+rVV10": -0.6}, {"member": "In", "rev-vdW-DF2": -0.98, "RPBE": -1.04, "BEEF-vdW": -1.15, "r²SCAN+rVV10": -0.92}, {"member": "Sn", "note": "The state at 1.9 Å isn't the lowest that was found. A structure with the guest over 2.4 Å from the site lies 0.24 eV lower, in rev-vdW-DF2 on the structures' mesh, and such structures weren't sought for themselves.", "rev-vdW-DF2": -1.53, "RPBE": -1.52, "BEEF-vdW": -1.62, "r²SCAN+rVV10": -1.56}, {"member": "Sb", "note": "The state at 1.9 Å may be a magnet, as its test with spin gave no usable energy. The state at 1.9 Å isn't the lowest that was found. A structure with the guest over 2.4 Å from the site lies 0.69 eV lower, in rev-vdW-DF2 on the structures' mesh, and such structures weren't sought for themselves.", "rev-vdW-DF2": -2.13, "RPBE": -2.09, "BEEF-vdW": -2.12, "r²SCAN+rVV10": -2.33}, {"member": "I", "note": "At 0.0 Å the guest lies 2.2 Å off the site, beside or over the vacancy, rather than in it. The state at 0.0 Å isn't the lowest that was found. A structure with the guest over 2.4 Å from the site lies 0.19 eV lower, in rev-vdW-DF2 on the structures' mesh, and such structures weren't sought for themselves.", "rev-vdW-DF2": -4.35, "RPBE": -4.47, "BEEF-vdW": -4.48, "r²SCAN+rVV10": -4.94}, {"member": "Hf", "RPBE": 0.2, "r²SCAN+rVV10": 0.12}, {"member": "Ta", "note": "At 0.0 Å the guest lies 1.0 Å off the site, beside or over the vacancy, rather than in it. The state at 0.0 Å has one of the film's atoms 1.5 Å off its site, so its energy includes that rearrangement.", "rev-vdW-DF2": 0.59, "BEEF-vdW": 0.41}, {"member": "W", "note": "At 0.0 Å the guest lies 1.6 Å off the site, beside or over the vacancy, rather than in it. The state at 3.1 Å has one of the film's atoms 1.4 Å off its site, so its energy includes that rearrangement.", "rev-vdW-DF2": -0.2, "RPBE": -0.36}, {"member": "Pt", "rev-vdW-DF2": 0.18, "RPBE": -0.07, "BEEF-vdW": -0.04}]}]}